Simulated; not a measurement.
{"formula": "ZnSiAsP", "space_group": "Cc", "property": "effective masses", "method": {"name": "r²SCAN without spin–orbit coupling or phonons, as the bare bands' conductivity masses, averaged over each edge's carriers at 300 K", "program": "The DFT code and BoltzTraP2 26.3.1", "known_error": "In our tests against HSE06 with spin–orbit coupling, r²SCAN's mean masses were 8% off for the electrons of 12 semiconductors and 13% off for the holes of nine, which were mostly too light."}, "notes": ["A carrier's mass is the harmonic mean over directions.", "The distance to the next band is the least at one k-point, among the states within 0.1 eV of the edge.", "The remaining notes are on the crystal's structure and ground state.", "The gap in r²SCAN is typically 20 to 30% too narrow, by our tests."], "values": {"electron_mass_mₑ": 0.37, "electron_masses_by_direction_mₑ": {"at 2° from a": 0.28, "along b": 0.29, "at 2° from the normal to the ab plane": 0.91}, "electron_density_of_states_mass_mₑ": 0.5, "effective_density_of_conduction_states_at_300_K_per_cm3": 8.7e+18, "conduction_bottom_at": "Γ", "distance_to_the_next_conduction_band_eV": 0.3, "hole_mass_mₑ": 0.36, "hole_masses_by_direction_mₑ": {"at 13° from the normal to the bc plane": 0.2, "along b": 0.47, "at 13° from c": 0.79}, "hole_density_of_states_mass_mₑ": 0.42, "effective_density_of_valence_states_at_300_K_per_cm3": 6.8e+18, "valence_top_at": "Γ", "distance_to_the_next_valence_band_eV": 0.09}, "structure": {"cell": {"a": 7.771, "b": 7.766, "c": 6.576, "beta": 125.75}, "sites": [["Zn", "4a", 0, 0.1338, 0], ["Si", "4a", 0.0137, 0.3803, 0.4998], ["As", "4a", 0.1403, 0.1307, 0.7499], ["P", "4a", 0.1256, 0.3842, 0.2502]], "relaxed_in": "r²SCAN", "starting_structure": "a calculated one from the Open Quantum Materials Database"}, "ground_state": {"method": "r²SCAN", "program": "dft", "energy_above_hull_meV_per_atom": 4, "magnetic_order": "none"}, "run_times": {"this_property": ["r²SCAN single point with band energies (8 atoms, 60 k-points, bands at 95 k-points): 20 s on 4 vCPUs (Intel Xeon).", "r²SCAN single point with band energies, 4 runs (8 atoms, 60 k-points): from 10 s (bands at 320 k-points) to 15 s (bands at 267 k-points) on 16 vCPUs (AMD EPYC), summing to 49 s.", "BoltzTraP2, band interpolation and Boltzmann transport (8 atoms, 7 bands, 620 irreducible k-points): 8 s on 4 vCPUs (Intel Xeon).", "Together these used 15 vCPU-minutes."]}}